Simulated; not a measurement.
{"step": "MoCl3* → MoCl2* + Cl*", "face": "Mo(111)", "about": "Part of a network of reactions for the thermal atomic layer deposition of Mo on itself. The slab was cut from the crystal at rev-vdW-DF2's lattice (a = 3.149 Å), and is 9.7 Å thick, with its lowest 50% of atoms held. In rev-vdW-DF2 its surface energy is 8% above that of the lowest face that was tried, (110). In rev-vdW-DF2's tests of this slab with Cl, CO and an adatom, a finer k-mesh than the energies' moved an energy of adsorption by up to 0.03 eV (1.5%), a wider cell (where the site was the same) by 0.010 eV (0.6%), and more held layers by 0.06 eV (3.7%), where the percentages are of those energies' mean size.", "method": "Plane-wave PAW DFT in our DFT code. rev-vdW-DF2 made the structures and vibrations, from starts that learned potentials proposed, and r²SCAN+rVV10, optB88-vdW and RPBE are single points on those structures. optB88-vdW is close kin to rev-vdW-DF2, so their agreement shows little, and RPBE has no dispersion, so it binds large fragments too weakly. A star marks what is adsorbed. Each fragment is alone in its cell on a clean face, where a film that grows is crowded and rough. Energies are electronic, with no zero-point energy unless they say so. The slab is Mo84, with its lowest 42 atoms held, in a cell of 1.20 nm² by 25 Å, with a dipole correction. Its k-mesh is 2×2 shifted for structures and 3×3 shifted for energies, which are extrapolated from a Gaussian smearing of 0.2 eV. Each energy had a search for lower electronic states. rev-vdW-DF2's also tested for a magnet, and the other methods have spin only where it found one. Wavenumbers are with the slab held still, so by the reduced mass the stretch of a bond to one of its atoms is too low, by up to about half where that atom is much the lighter. Reactants and products are each at their lowest found, and apart, from runs that aren't among those timed here. Atoms count as bonded within 1.22 times the sum of their covalent radii plus 0.1 Å, and hollows of different stacking aren't told apart.", "search": "The learned potential PET-MAD began 18 scans and 40 guesses with the bonds half made, and refined the lowest, which it also tried at 24 other places. Another learned potential climbed from 32 copies of the lowest tops. DFT tried 3 of the lowest paths, and a lower one may exist. Moves between sites and conformers are taken to be faster than the step. One calculator jumped between all these structures, which is the likely cause of any warning on its trajectory's energy.", "known_errors": ["Against 15 barriers of small molecules on Ru, Rh, Ir and NiAl, derived from measurements (three are those of functionals that match molecular beams, one of them RPBE), the mean absolute error was 0.41 eV (46% of the mean size) in rev-vdW-DF2, 0.50 (55%) in r²SCAN+rVV10, 0.35 (39%) in optB88-vdW and 0.16 (18%) in RPBE. On average rev-vdW-DF2 put the 7 from the gas 0.56 eV (77%) too low, the 5 splittings on the surface 0.29 eV (31%) too low and the 3 recombinations 0.28 eV (22%) too high. In rev-vdW-DF2, 29 differences between them of over 0.2 eV (0.87 on average) were 58% off, and 86% had the right sign. So rev-vdW-DF2 missed our pass mark (0.2 eV and 25%, with differences under 50% off and 85% right in sign). RPBE met it. Trends between faces are barely tested. No measured case had a halogen, a precursor or a large ligand, or was on Mo or a silicide.", "In all 26 whole reactions that were checked against tabulated enthalpies (of metal halides, carbonyls and RuO₄), all four methods put the way from the gaseous precursor to the film too far uphill, by a mean 1.6 to 1.9 eV a molecule (47% to 57% of the mean size). Their spread doesn't show this error, and how it's shared among the steps is unknown.", "A random 162 steps were searched again on PET-MAD alone, about three times as hard and from another seed. In rev-vdW-DF2 its top was over 0.1 eV lower (about 14% of a typical barrier) in 24, and that much higher in 11. Only 10 of the lower ones were converged saddles that lead to the products, and those were at most 0.5 eV lower.", "As a test of the program alone, VASP made r²SCAN+rVV10 single points on the same structures for 1099 steps of smaller fragments without spin. Its barriers differed from our DFT code's by a mean 0.004 eV (0.6% of their mean size), and by at most 0.03."], "outcome": "The top is a saddle that was converged on DFT's forces, with a negative curvature along its mode. DFT relaxations from its two sides gave the structures before and after it. Those could stop at 0.05 eV/Å, so either may be a shelf and no true minimum.", "top_above_the_reactants_eV": {"rev-vdW-DF2": 0.25, "r²SCAN+rVV10": 0.28, "optB88-vdW": 0.21, "RPBE": 0.18, "range": "0.10 eV, 43% of their mean size (0.07 eV without RPBE)"}, "reaction_energy_eV": {"rev-vdW-DF2": -0.18, "r²SCAN+rVV10": -0.24, "optB88-vdW": -0.18, "RPBE": -0.14, "range": "0.10 eV, 54% of their mean size (0.06 eV without RPBE)", "signs": "agree"}, "rates": {"about": "By transition-state theory, at kT/h over the highest in free energy of the top and the two sides, with no tunnelling, diffusion or count of equivalent paths. Where two fragments meet, a constant is per site, and is to be multiplied by both coverages. The adsorbate's atoms vibrate harmonically on a rigid slab, with imaginary modes and those under 50 cm⁻¹ raised to that, which understates the entropy of what is loosely bound.", "°C": [200, 300, 400], "forward": {"rev-vdW-DF2_zero_point_change_to_the_top_eV": -0.01, "rev-vdW-DF2_prefactor_over_the_top_at_300_°C_per_s": "5.4e+12", "log10_rate_constant_per_s": {"rev-vdW-DF2": [10.2, 10.7, 11.0], "r²SCAN+rVV10": [9.9, 10.4, 10.7], "optB88-vdW": [10.5, 10.9, 11.2], "RPBE": [11.0, 11.3, 11.5], "range": [1.1, 0.9, 0.8], "range_without_RPBE": [0.6, 0.5, 0.5]}}, "backward": {"rev-vdW-DF2_zero_point_change_to_the_top_eV": 0.0, "rev-vdW-DF2_prefactor_over_the_top_at_300_°C_per_s": "2.0e+12", "log10_rate_constant_per_s": {"rev-vdW-DF2": [7.7, 8.5, 9.1], "r²SCAN+rVV10": [6.8, 7.8, 8.4], "optB88-vdW": [8.1, 8.8, 9.3], "RPBE": [8.9, 9.5, 9.9], "range": [2.1, 1.7, 1.5], "range_without_RPBE": [1.3, 1.0, 0.9]}}}, "in_rev-vdW-DF2": {"apart": {"MoCl3*": "Mo to 7 Mo; Cl to 1 Mo (×3)", "MoCl2*": "Mo to 7 Mo; Cl to 1 Mo (×2)", "Cl*": "Cl to 3 Mo"}, "along_the_path": {"before": {"eV_against_the_top_on_the_structures_mesh": -0.26, "parting_Mo1–Cl4_Å": 2.56, "bonded": "Mo to 7 Mo; Cl to 1 Mo (×3)"}, "top": {"eV_against_the_top_on_the_structures_mesh": 0.0, "parting_Mo1–Cl4_Å": 3.53, "bonded": "Mo to 7 Mo; Cl to 1 Mo (×3)"}, "after": {"eV_against_the_top_on_the_structures_mesh": -0.52, "parting_Mo1–Cl4_Å": 4.56, "bonded": "Mo to 7 Mo; Cl to 1 Mo (×2); Cl to 2 Mo"}}, "at_the_top": {"bonds_to_the_slab_Å": {"Mo1–Mo(s)": [2.5, 2.59, 2.7, 2.71, 3.03, 3.06, 3.06], "Cl2–Mo(s)": [2.43], "Cl3–Mo(s)": [2.43], "Cl4–Mo(s)": [2.31]}, "own_bonds_Å": {"Mo1–Cl2": 2.51, "Mo1–Cl3": 2.51}, "bader_charge_e": -1.25, "bader_charges_e": {"Mo1": 0.45, "Cl2": -0.57, "Cl3": -0.57, "Cl4": -0.56}, "work_function_eV": {"clean": 4.27, "with_it": 4.92}, "d_band_centre_of_the_bonded_atoms_when_clean_eV": -0.17, "largest_move_of_a_slab_atom_Å": 0.26, "wavenumbers_cm-1": "50i 45 55 66 110 131 159 184 201 280 289 301", "structure_Å": "Mo1 0.00 0.00 0.95; Cl2 -0.49 1.91 2.50; Cl3 -1.17 -1.59 2.49; Cl4 3.14 -0.61 2.44; Mo(s) 0.01 0.00 -1.55; Mo(s) 0.85 -2.44 -0.69; Mo(s) 1.71 1.94 -0.70; Mo(s) -2.51 0.48 -0.69; Mo(s) -1.68 -1.97 0.15; Mo(s) 2.45 -0.47 0.24; Mo(s) -0.82 2.44 0.15"}}, "run_times": ["a search for a fragment's poses with the learned potential PET-MAD (88 atoms): 381 s on 16 vCPUs (AMD EPYC).", "a search for a step's saddles with the learned potential PET-MAD (88 atoms): 298 s on 16 vCPUs (Intel Xeon).", "rev-vdW-DF2 search for a saddle and its ends in our DFT code, with the learned potential PET-MAD choosing the steps (88 atoms): 1,098 s on 16 vCPUs (AMD EPYC).", "rev-vdW-DF2 relaxation of a slab in our DFT code (84 atoms): 71 s on 16 vCPUs (Intel Xeon).", "rev-vdW-DF2 single point on a slab in our DFT code, with a search for lower electronic states, 3 runs (84 to 88 atoms): 55 to 929 s each on 16 vCPUs (AMD EPYC, Intel Xeon).", "r²SCAN+rVV10 single point on a slab in our DFT code, with a search for lower electronic states, 2 runs (84 to 88 atoms): 183 to 240 s each on 16 vCPUs (AMD EPYC).", "optB88-vdW single point on a slab in our DFT code, with a search for lower electronic states, 2 runs (84 to 88 atoms): 81 to 153 s each on 16 vCPUs (Intel Xeon).", "RPBE single point on a slab in our DFT code, with a search for lower electronic states, 2 runs (84 to 88 atoms): 70 to 168 s each on 16 vCPUs (AMD EPYC, Intel Xeon).", "searches for saddles and their ends with a learned potential, and not DFT (88 atoms): 20 s on one shared H100.", "rev-vdW-DF2 force constants of an adsorbate by finite differences in our DFT code (88 atoms): 465 s on 16 vCPUs (AMD EPYC)."]}